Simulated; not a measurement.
{"formula": "Cs2InVBr6", "space_group": "Fm-3m", "property": "altermagnetism and spin splitting", "method": {"name": "r²SCAN+U+rVV10 (U = 1 eV on V)", "program": "dft", "known_error": "Its classing of a given order agreed with a second analysis for all 137 antiferromagnets in our tests, so it is as sure as the calculated order and structure."}, "notes": ["These values belong to the calculated collinear order, which may well not be the real one, and another order would have others.", "In the calculated order, spins are opposed in half of the V–V pairs at 7.90 Å and in all at 11.17 Å. The real crystal's pattern can be another.", "The remaining notes are on the crystal's structure and ground state.", "In our tests on five chlorides and bromides, the gap in r²SCAN with a U was up to 1.5 eV too narrow.", "r²SCAN+U+rVV10 can choose the wrong magnetic order, or give one to a crystal that really has none."], "values": {"is_altermagnet": false, "largest_spin_moment_within_a_sphere_μB": 1.91}, "structure": {"cell": {"a": 11.165}, "sites": [["Cs", "8c", 0.25, 0.25, 0.25], ["In", "4a", 0, 0, 0], ["V", "4b", 0.5, 0.5, 0.5], ["Br", "24e", 0.2709, 0, 0]], "relaxed_in": "r²SCAN+U+rVV10 (U = 1 eV on V)", "starting_structure": "a calculated one from the Alexandria database"}, "ground_state": {"method": "r²SCAN+U+rVV10", "program": "dft", "energy_above_hull_meV_per_atom": 106, "magnetic_order": "antiferromagnetic"}, "notes_on_the_results": {"notes": ["It isn't an altermagnet, since a translation takes one spin's atoms to the other's, which makes the two spins' bands the same at every k-point. None of the orders that were searched is one."]}}